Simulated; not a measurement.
{"formula": "BiGeSbO6", "space_group": "P312", "property": "spin–orbit splittings at the band edges", "method": {"name": "r²SCAN with spin–orbit coupling", "program": "dft", "known_error": "In our tests on 11 semiconductors with no atom heavier than tellurium, r²SCAN's split-off energies were typically 5% under the measured ones (in Carrier and Wei, arXiv:cond-mat/0403409), while its gaps are usually too narrow, and its spin splittings have had only one test against measurement (Sakano et al., arXiv:1205.3005)."}, "notes": ["The bands, and so the gap, were made self-consistent with spin–orbit coupling, with no atom moved.", "Coordinates of k are in the reciprocal axes of the conventional cell.", "The remaining notes are on the crystal's structure and ground state.", "With spin–orbit coupling a gap in r²SCAN is usually too narrow, so it needn't be nearer the real one than the gap without."], "structure": {"cell": {"a": 5.139, "c": 5.016}, "sites": [["Bi", "1a", 0, 0, 0], ["Ge", "1d", "1/3", "2/3", 0.5], ["Sb", "1f", "2/3", "1/3", 0.5], ["O", "6l", 0.0118, 0.3778, 0.2868]], "relaxed_in": "r²SCAN", "starting_structure": "a calculated one, made by putting other elements into a structure from the Materials Project or the Crystallography Open Database and relaxing it with the learned potential PET-OMat"}, "values": {"r²SCAN_gap_without_the_coupling_eV": 3.03, "r²SCAN_gap_with_the_coupling_eV": 2.52, "valence_top_at": "near k = (0.33, 0.33, 0.16)", "conduction_bottom_at": "near k = (0.01, 0, 0.5)", "valence_spin_splitting_meV": 0, "conduction_spin_splitting_meV": 6, "conduction_spin_splitting_coefficient_α_eV_Å": 0.21}, "ground_state": {"method": "r²SCAN", "program": "dft", "energy_above_hull_meV_per_atom": 4, "magnetic_order": "none"}, "notes_on_the_results": {"notes": ["Without the coupling, neither edge is a threefold level that lies clear of the other bands, so no split-off energy is given.", "Spins at the valence edge: the band's two branches lie within 1 meV of each other. The edge is a valley away from the k-points at which time reversal makes them meet, so it has no linear coefficient.", "Spins at the conduction edge: the band's two branches lie 6.1 meV apart. The edge lies 0.014 Å⁻¹ from A, where time reversal makes them meet, and 1.2 meV lower than the band there. Near A they part by 2αk, with a linear coefficient α of 0.21 eV Å across [0 0 1] and next to nothing along it. The spins point towards the point or away from it, in a radial pattern. Their component along any one axis makes up at most 50% of their squared length, with each direction of k weighted by its splitting squared. Rashba's pattern makes up 0% of the spins' squared length, with the same weights.", "The remaining notes are on the crystal's structure and ground state.", "Without spin–orbit coupling, a wide gap in r²SCAN of an oxide of Bi is typically within about 10% of the measured edge of absorption."]}, "run_times": {"this_property": ["r²SCAN+SOC single point with band energies (9 atoms, 96 k-points, with a search for the band edges over many further k-points): 22 s on 16 vCPUs (AMD EPYC)."]}}